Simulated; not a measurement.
{"material": "amorphous Ti₅₄Ba₂₄Nb₂₂ oxide", "family": "optical oxide films and glasses", "design": {"base": "Ti", "second": "Nb", "second_percent": 22, "third": "Ba", "third_percent": 24, "fourth": null, "fourth_percent": 0}, "nominal_atomic_percent": {"Ba": 8.36, "Nb": 7.67, "O": 65.16, "Ti": 18.82}, "method": "One cell of this glass, which learned potentials quenched from the melt and DFT then relaxed. One cell's values scatter about the glass's. Springs kept the hot anions from pairing. So fast a quench leaves more disorder than a real glass has, and the composition may really crystallise or unmix. VASP then calculated the cells in r²SCAN+rVV10 at one k-point, without spin. A cell counts as relaxed if no force is over 0.15 eV/Å. A learned potential proposes how the ions follow a strain or a field, and directions in which it slides are pinned. That can leave one cell's modulus a fifth too high. The moduli are Voigt's averages, an upper bound. Neighbours are counted within 1.32 times the cation's usual distance to its three nearest anions, and their means are over the cations. The mean bond length averages each kind of bond's median. The formation energy is from the elements' crystals and molecules, whose runs had their own cutoff and k-meshes, with no correction. The electrons' responses are plain r²SCAN's. The spectrum is of independent electrons on a finer mesh, with the empty bands raised by HSE06's shift. Tauc's line is fitted where α is 30,000 to 200,000 per cm, and no gap is given where it ends well below the cells' lowest transitions. The index is at 633 nm, from ε∞ in a finite field, with that spectrum's dispersion.", "check_against_measurements": {"summary": "Against measurements on dense films and bulk glasses of oxides and oxynitrides, this method's mean error, and its root-mean-square error in a change, were: density 1% low and 5% (45 cases); Young's modulus 18% low and 21% (29 cases); index 1% high and 3% (34 cases); dielectric constant κ 3% low and 37% (76 cases); Tauc gap 13% low and 23% (31 cases, and 1 with no value). Over amorphous materials of all sorts, they were 1% high and 2% for 50 bond lengths, and 1% high and 13% for 53 coordination numbers. No formation energy or thermal conductivity was compared.", "properties": {"density": {"bar": "met", "least_change_taken_as_resolved": "12%"}, "Young's modulus": {"bar": "missed, with an error in a change of 21% (23% among films), against a bar of 11% and 64% for predicting no change", "least_change_taken_as_resolved": "26%"}, "refractive index": {"bar": "missed, with an error in a change of 4.1% among films, against a bar of 3.5% and 19% for predicting no change", "least_change_taken_as_resolved": "7%"}, "dielectric constant κ": {"bar": "missed, with an error in a change of 37% (45% among films), against a bar of 15% and 90% for predicting no change", "least_change_taken_as_resolved": "57%"}, "Tauc gap": {"bar": "missed, with an error in a change of 23%, against a bar of 9% and 39% for predicting no change", "least_change_taken_as_resolved": "26%"}, "mean bond length": {"bar": "missed, with an error in a change of 2.7% among films, against a bar of 2% and 22% for predicting no change", "least_change_taken_as_resolved": "4%"}, "mean coordination number": {"bar": "missed, with an error in a change of 13% (15% among films), against a bar of 10% and 69% for predicting no change", "least_change_taken_as_resolved": "17%"}}}, "atoms_in_the_cell": {"Ba": 8, "Nb": 8, "O": 66, "Ti": 19}, "density_g_per_cm3": 4.498, "youngs_modulus_gpa": 83.997, "mean_coordination": 6.314, "mean_bond_length_angstrom": 2.216, "formation_energy_ev_per_atom": -3.256, "static_dielectric_constant": 23.921, "refractive_index": 2.15, "tauc_gap_ev": 4.296, "bulk_modulus_gpa": 68.622, "shear_modulus_gpa": 32.407, "electronic_dielectric_constant": 4.4, "hse06_gap_between_levels_at_gamma_ev": 4.354, "failures": [], "structure_from_the_learned_potential": {"cubic_cell_side_angstrom": 11.229, "positions_angstrom": {"Ba": [[5.451, 5.145, 3.459], [0.755, 6.868, 10.244], [3.825, 7.626, 6.542], [9.662, 10.797, 2.395], [4.247, 0.97, 9.698], [8.673, 1.916, 8.706], [4.995, 7.18, 10.76], [9.239, 4.548, 1.904]], "Nb": [[1.842, 4.73, 1.52], [9.198, 8.899, 9.579], [5.944, 9.012, 3.22], [10.731, 7.663, 5.053], [2.934, 4.209, 9.422], [6.51, 4.117, 10.735], [0.211, 2.106, 0.462], [5.695, 4.573, 7.61]], "O": [[8.836, 9.999, 11.067], [0.642, 9.256, 4.133], [1.78, 10.926, 9.27], [8.734, 7.735, 7.829], [6.899, 5.661, 9.524], [11.135, 2.697, 7.684], [4.761, 3.441, 10.605], [4.865, 2.078, 2.63], [0.784, 6.464, 5.626], [10.038, 2.117, 1.573], [8.778, 10.277, 8.071], [4.025, 3.222, 8.027], [4.37, 5.654, 8.497], [7.6, 1.831, 3.526], [9.28, 7.065, 10.157], [10.684, 7.29, 3.209], [4.929, 10.625, 2.475], [6.581, 7.619, 4.477], [2.11, 8.192, 8.344], [4.478, 1.307, 5.676], [11.052, 9.262, 9.549], [2.845, 5.313, 10.948], [10.91, 1.602, 9.955], [2.306, 1.55, 7.208], [1.82, 2.477, 1.584], [0.857, 4.669, 3.156], [11.181, 0.068, 7.463], [1.926, 4.134, 6.395], [0.457, 0.204, 0.804], [4.341, 9.629, 4.812], [7.351, 9.362, 2.13], [10.479, 4.233, 5.578], [11.064, 8.881, 6.693], [3.172, 6.064, 4.51], [7.068, 8.934, 9.592], [2.585, 8.797, 0.01], [2.417, 0.565, 3.704], [2.898, 11.199, 0.547], [5.213, 9.769, 11.218], [5.037, 4.112, 5.952], [6.949, 0.313, 6.742], [6.516, 8.711, 6.873], [2.852, 3.178, 4.439], [0.184, 8.971, 1.034], [6.528, 5.224, 0.987], [9.769, 5.01, 8.105], [8.076, 2.826, 6.156], [7.261, 5.667, 6.877], [6.549, 3.298, 8.601], [9.443, 0.415, 5.29], [6.538, 10.992, 4.373], [3.459, 4.21, 2.175], [7.996, 4.669, 4.091], [8.984, 9.026, 5.303], [1.615, 6.641, 1.603], [9.253, 6.546, 5.517], [2.083, 2.559, 9.773], [0.316, 4.164, 0.383], [4.896, 10.433, 7.707], [8.011, 3.156, 11.011], [6.759, 0.217, 9.62], [4.93, 7.973, 2.122], [2.612, 9.159, 2.706], [6.956, 0.602, 1.087], [1.424, 4.987, 8.654], [2.233, 9.928, 6.231]], "Ti": [[0.962, 1.374, 8.465], [6.201, 0.881, 2.719], [5.226, 10.966, 5.881], [0.969, 8.19, 2.384], [1.298, 9.615, 7.786], [3.063, 2.196, 2.934], [8.658, 4.587, 5.661], [6.943, 10.417, 11.128], [1.356, 10.194, 11.006], [7.824, 1.244, 5.259], [3.363, 2.727, 6.314], [1.845, 4.995, 4.713], [2.408, 10.135, 4.349], [7.757, 7.778, 5.926], [3.756, 9.799, 1.214], [9.873, 10.36, 6.575], [8.488, 6.148, 8.626], [6.677, 10.139, 8.151], [0.155, 4.344, 7.172]]}}, "structure_relaxed_by_dft": {"cubic_cell_side_angstrom": 11.201, "positions_angstrom": {"Ba": [[5.441, 5.142, 3.429], [0.787, 6.834, 10.184], [3.798, 7.571, 6.515], [9.674, 10.873, 2.428], [4.243, 0.928, 9.668], [8.652, 1.886, 8.649], [4.991, 7.179, 10.701], [9.273, 4.717, 1.817]], "Nb": [[1.861, 4.728, 1.5], [9.184, 8.885, 9.624], [5.903, 9.015, 3.257], [10.669, 7.648, 5.053], [2.967, 4.152, 9.437], [6.502, 4.088, 10.69], [0.216, 2.155, 0.424], [5.686, 4.568, 7.597]], "O": [[8.826, 10.024, 11.083], [0.611, 9.257, 4.128], [1.791, 10.903, 9.24], [8.775, 7.684, 7.863], [6.877, 5.624, 9.471], [11.108, 2.69, 7.646], [4.732, 3.414, 10.579], [4.896, 2.097, 2.721], [0.762, 6.447, 5.635], [10.031, 2.212, 1.544], [8.765, 10.218, 8.103], [4.021, 3.233, 8.01], [4.394, 5.666, 8.471], [7.691, 1.654, 3.433], [9.263, 7.039, 10.225], [10.625, 7.28, 3.203], [4.857, 10.616, 2.476], [6.577, 7.617, 4.479], [2.126, 8.174, 8.326], [4.479, 1.333, 5.685], [11.04, 9.252, 9.551], [2.874, 5.322, 10.93], [10.862, 1.605, 9.907], [2.3, 1.583, 7.194], [1.809, 2.495, 1.587], [0.829, 4.671, 3.117], [11.147, 0.054, 7.463], [1.92, 4.139, 6.364], [0.444, 0.242, 0.784], [4.354, 9.579, 4.783], [7.275, 9.529, 2.13], [10.441, 4.213, 5.581], [11.064, 8.85, 6.687], [3.131, 6.059, 4.449], [7.075, 8.886, 9.631], [2.558, 8.779, 0.003], [2.406, 0.56, 3.694], [2.869, 11.183, 0.556], [5.175, 9.751, 11.183], [4.987, 4.146, 5.928], [6.951, 0.22, 6.716], [6.477, 8.541, 6.973], [2.816, 3.171, 4.415], [0.159, 8.976, 1.037], [6.507, 5.226, 0.949], [9.816, 5.009, 8.173], [7.997, 2.789, 6.085], [7.27, 5.631, 6.826], [6.52, 3.268, 8.589], [9.424, 0.375, 5.295], [6.484, 10.955, 4.383], [3.472, 4.183, 2.154], [7.993, 4.614, 3.997], [8.945, 8.949, 5.374], [1.58, 6.635, 1.581], [9.219, 6.489, 5.488], [2.07, 2.528, 9.794], [0.35, 4.2, 0.322], [4.886, 10.378, 7.682], [8.044, 3.188, 10.932], [6.749, 0.177, 9.563], [4.943, 7.956, 2.137], [2.592, 9.113, 2.706], [6.778, 0.717, 0.947], [1.485, 4.948, 8.624], [2.263, 9.919, 6.215]], "Ti": [[0.958, 1.369, 8.434], [6.17, 0.834, 2.655], [5.185, 10.943, 5.881], [0.945, 8.174, 2.376], [1.32, 9.605, 7.766], [3.067, 2.188, 2.924], [8.619, 4.537, 5.588], [6.921, 10.384, 11.126], [1.31, 10.177, 10.977], [7.801, 1.186, 5.202], [3.359, 2.762, 6.276], [1.795, 5.0, 4.682], [2.379, 10.101, 4.329], [7.707, 7.66, 5.98], [3.718, 9.772, 1.194], [9.838, 10.297, 6.584], [8.524, 6.123, 8.691], [6.67, 10.077, 8.139], [0.169, 4.343, 7.168]]}}, "run_times": ["melt and quench on the learned potential PET-MAD-S 1.6 (with VASP's single points, to correct its pressure), 6 runs (99 to 103 atoms): 7,675 to 8,806 s each on 4 vCPUs (AMD EPYC).", "r²SCAN+rVV10 relaxation in VASP, 6 runs (99 to 103 atoms): 1,124 to 5,695 s each on 16 vCPUs (AMD EPYC, Intel Xeon).", "r²SCAN response to a field in VASP, 4 runs (101 to 103 atoms): 1,573 to 2,948 s each on 16 vCPUs (AMD EPYC, Intel Xeon).", "r²SCAN+rVV10 force constants in VASP, 4 runs (101 to 103 atoms): 1,038 to 1,756 s each on 16 vCPUs (AMD EPYC, Intel Xeon).", "r²SCAN+rVV10 elastic constants in VASP, 6 runs (99 to 103 atoms): 1,138 to 4,080 s each on 16 vCPUs (AMD EPYC, Intel Xeon).", "HSE06 levels in VASP, 4 runs (101 to 103 atoms): 386 to 658 s each on 16 vCPUs (AMD EPYC, Intel Xeon).", "r²SCAN optical spectrum in VASP, 4 runs (101 to 103 atoms): 918 to 1,834 s each on 16 vCPUs (AMD EPYC, Intel Xeon)."]}